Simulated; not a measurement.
{"formula": "La4CAs", "space_group": "C2/c", "property": "Bader charges", "method": {"name": "r²SCAN, with Bader's analysis of the density", "program": "our DFT code", "known_error": "In our tests on over 100 crystals, our DFT code's and VASP's mean charges of an element differed by 0.01 e in the median, and by about 0.3 e at most, in perchlorates, where our DFT code's match a calculation with all the electrons."}, "notes": ["Sites are numbered by element in the order of the structure's list, and are given only where an element's atoms differ by 0.05 e or more.", "A Bader charge is not an oxidation state: in a salt it's usually smaller, and in an alloy it also counts how the atoms share the space.", "Our own script averages the atoms' charges, and gives any maximum of the density on a bond between two like atoms of a non-metal or metalloid to those atoms.", "Electrons between the atoms, as in an electride, count as an atom's unless the density has a maximum there."], "caution": "The crystal's structure or ground state is in some doubt; see the notes after the results.", "values": {"mean_charges_e": {"La": 0.98, "C": -2.02, "As": -1.89}, "charges_of_unlike_sites_e": {"La1": 0.72, "La2": 1.23}, "mean_basin_volumes_Å3": {"La": 29.9, "C": 19.0, "As": 36.9}}, "structure": {"cell": {"a": 8.527, "b": 14.848, "c": 6.655, "beta": 123.52}, "sites": [["La", "8f", 0.1342, 0.2004, 0.141], ["La", "8f", 0.2317, 0.0465, 0.7102], ["C", "4e", 0, 0.0709, 0.25], ["As", "4e", 0, 0.6159, 0.25]], "relaxed_in": "r²SCAN", "starting_structure": "a calculated one from the Alexandria database"}, "ground_state": {"method": "r²SCAN", "program": "our DFT code", "energy_above_hull_meV_per_atom": 89, "magnetic_order": "ferromagnetic", "kind_of_order_is_decided_in_this_method": false}, "notes_on_the_results": {"notes": ["The remaining notes are on the crystal's structure and ground state.", "The magnetic order is undecided, since a rougher run with opposed spins, which are slight within the atomic spheres, ended near or below parallel spins and wasn't followed up. DFT often gives a metal weak moments that the real one lacks, so this one's may not be real."]}, "run_times": {"this_property": ["Our DFT code, r²SCAN single point with Bader charges (12 atoms, 288 k-points, spin-polarised): 49 s on 16 vCPUs (AMD EPYC)."]}}